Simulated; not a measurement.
{"formula": "Tl3TaS4", "space_group": "I-43m", "property": "the band gap in LAK, TASK, mTASK or HLE17, semilocal stand-ins for a hybrid", "method": {"name": "a meta-GGA made for gaps, starting from the crystal as relaxed in r²SCAN+rVV10", "program": "VASP 6.6.1", "settings": {"functional": "LAK"}, "run_in": "LAK", "in_general": "Each meta-GGA is self-consistent on the ground state's structure and magnetic order, without spin–orbit coupling. Against measured gaps, our mean signed errors for s–p semiconductors and for insulators over 4.5 eV were: TASK +0.1 and −0.5 eV, mTASK +0.4 and +0.5, LAK −0.2 and −2.4, HLE17 −0.3 and −1.7, and r²SCAN −0.6 and −2.5. All were low for oxides with empty d shells, and TASK averaged −0.7 in oxides and fluorides. VASP gives the levels, and our own scripts find the band edges. Any check in GPAW calls Libxc through a wrapper of our own for LAK and HLE17, and makes some of its PAW files afresh."}, "structure": {"cell": {"a": 7.652}, "sites": [["Tl", "6b", 0, 0.5, 0.5], ["Ta", "2a", 0, 0, 0], ["S", "8c", 0.1718, 0.1718, 0.1718]], "relaxed_in": "r²SCAN+rVV10", "starting_structure": "a measured one from the Crystallography Open Database"}, "values": {"band_gap_in_LAK_in_eV": 3.05, "excess_of_the_least_direct_gap_over_the_band_gap_in_LAK_in_eV": 0.01}, "notes_on_the_results": {"notes": ["Band gap in LAK, by VASP, on the structure that r²SCAN+rVV10 gave: 3.05 eV, indirect, from N to H. The least direct gap is 3.06 eV, at N.", "Band gap in r²SCAN+rVV10 itself, by our DFT code in the ground state: 2.81 eV, indirect, from N to H."]}, "run_times": {"this_calculation": ["VASP, LAK ground state and band-edge search (8 atoms, 4×4×4 k-mesh): 4.0 min on 16 vCPUs (AMD EPYC)."]}}